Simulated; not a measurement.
{"formula": "TaP", "space_group": "I4_1md", "property": "Seebeck coefficient against doping and temperature", "of": {"carriers": "electrons"}, "method": {"name": "Boltzmann equation at a constant relaxation time, on r²SCAN's bands with spin–orbit coupling", "program": "The DFT code and BoltzTraP2 26.3.1", "known_error": "In our tests on six undoped semimetals at 300 K, it had the wrong sign in four, and missed the measured coefficients by 9 to 177 μV/K. In later tests with the DFT code on ScAs and WSi₂, whose bands overlap by over 1 eV, it had the right signs, and missed their small coefficients by up to 7 μV/K. Our only test on a doped crystal whose bands overlap by over 0.1 eV in r²SCAN was Cu₃SbSe₄, which is really a semiconductor, and there it missed measured coefficients by up to 340 μV/K."}, "notes": ["BoltzTraP2 interpolated the bands from 699 k-points that symmetry leaves distinct, and misses further points near the edges by about 3 meV.", "Each mass is that of one parabolic band with as many electrons and the same conductivity or Seebeck coefficient. Those are of the electrons alone, and count the undoped crystal's own among them.", "The values without an axis are for grains of all orientations side by side.", "While one sign of carrier conducts, the coefficient depends on how the relaxation time changes with energy, and not on its length. The second set of values has scattering in proportion to the density of states, which in doped crystals missed measurements by more, nearly always falling short, and sometimes had the wrong sign. Among undoped semimetals it had the measured sign in CoSi, NbP, NbAs, TaAs and ScAs, but on r²SCAN's bands not in Fe₂VAl.", "Doping only moves the Fermi level in the static crystal's bands, which is crude at 10²¹ per cm³. Phonon drag and polarons are left out, and whether the crystal can be so doped or so heated isn't calculated."], "caution": "Some of these results are doubtful; see the notes after them.", "structure": {"cell": {"a": 3.324, "c": 11.391}, "sites": [["Ta", "4a", 0, 0, 0], ["P", "4a", 0, 0, 0.4168]], "relaxed_in": "r²SCAN", "starting_structure": "a calculated one from the Materials Project"}, "values": {"net_doping_per_cm3": [1e+18, 1e+19, 1e+20, 1e+21], "seebeck_coefficient_microvolt_per_K": {"300 K": [-13, -22, -78, -56], "600 K": [-20, -25, -65, -96], "900 K": [-22, -25, -47, -111]}, "seebeck_coefficient_with_scattering_by_density_of_states_microvolt_per_K": {"300 K": [35, 33, 10, -3], "600 K": [31, 31, 29, -4], "900 K": [25, 25, 26, 5]}, "seebeck_coefficient_by_axis_microvolt_per_K": {"a": {"300 K": [-14, -22, -73, -55], "600 K": [-17, -21, -60, -93], "900 K": [-18, -20, -42, -107]}, "c": {"300 K": [-10, -23, -111, -60], "600 K": [-40, -45, -92, -106], "900 K": [-47, -50, -75, -129]}}, "conductivity_over_relaxation_time_1e18_per_ohm_m_s": {"300 K": [17, 17, 22, 94], "600 K": [29, 29, 31, 86], "900 K": [42, 42, 44, 81]}, "conductivity_over_relaxation_time_by_axis_1e18_per_ohm_m_s": {"a": {"300 K": [23, 23, 29, 110], "600 K": [37, 37, 39, 100], "900 K": [53, 53, 55, 99]}, "c": {"300 K": [6.5, 6.6, 9.0, 53], "600 K": [13, 13, 14, 49], "900 K": [20, 20, 21, 46]}}, "undoped_seebeck_coefficient_microvolt_per_K": {"300 K": -12, "600 K": -20, "900 K": -22}, "undoped_seebeck_coefficient_with_scattering_by_density_of_states_microvolt_per_K": {"300 K": 35, "600 K": 31, "900 K": 25}, "undoped_seebeck_coefficient_by_axis_microvolt_per_K": {"a": {"300 K": -13, "600 K": -16, "900 K": -17}, "c": {"300 K": -9, "600 K": -39, "900 K": -47}}, "undoped_conductivity_over_relaxation_time_1e18_per_ohm_m_s": {"300 K": 17, "600 K": 29, "900 K": 42}, "undoped_conductivity_over_relaxation_time_by_axis_1e18_per_ohm_m_s": {"a": {"300 K": 23, "600 K": 37, "900 K": 53}, "c": {"300 K": 6.5, "600 K": 13, "900 K": 20}}, "undoped_carriers_of_each_sign_per_cm3": {"300 K": 4.2e+19, "600 K": 1e+20, "900 K": 2.1e+20}, "fermi_level_above_the_conduction_band_bottom_eV": {"300 K": [0.04, 0.04, 0.08, 0.22], "600 K": [0.02, 0.03, 0.05, 0.2], "900 K": [0.0, 0.01, 0.03, 0.17]}, "conductivity_mass_in_electron_masses": {"300 K": [0.16, 0.16, 0.18, 0.3], "600 K": [0.23, 0.23, 0.24, 0.33], "900 K": [0.31, 0.31, 0.31, 0.38]}, "seebeck_mass_in_electron_masses": {"300 K": [1.1, 1.2, 1.3, 1.9], "600 K": [1.5, 1.5, 1.5, 1.9], "900 K": [1.7, 1.7, 1.7, 1.8]}, "highest_power_factor_over_relaxation_time_1e10_W_per_m_K2_s": {"300 K": 30, "600 K": 78, "900 K": 100}, "doping_at_that_power_factor_per_cm3": {"300 K": 6e+20, "600 K": 1e+21, "900 K": 1e+21}, "seebeck_coefficient_at_that_power_factor_microvolt_per_K": {"300 K": -66, "600 K": -97, "900 K": -111}, "with_a_coefficient_of_at_least_100_microvolt_per_K": {"highest_power_factor_over_relaxation_time_1e10_W_per_m_K2_s": {"600 K": 78}, "doping_at_that_power_factor_per_cm3": {"600 K": 9e+20}, "seebeck_coefficient_at_that_power_factor_microvolt_per_K": {"600 K": -100}}, "overlap_of_these_bands_eV": 0.11}, "ground_state": {"method": "r²SCAN", "program": "dft", "energy_above_hull_meV_per_atom": 0, "magnetic_order": "none"}, "notes_on_the_results": {"notes": ["The undoped crystal's own electrons and holes change the coefficient by 10 μV/K or more up to 10²⁰ per cm³ at 300 K, up to 10²⁰ at 600 K and up to 10²¹ at 900 K, and the second set's often at heavier doping and lower temperature too. Those values hang on the overlap, and on giving electrons and holes the same relaxation time. r²SCAN can close a real gap. HSE06 gives these bands no gap.", "The bands have an overlap of 0.11 eV, against an overlap of 0.18 eV without spin–orbit coupling. A narrow gap or an overlap can change much with the method, and these results with it.", "Within 0.3 eV of their bottom, the conduction bands have minima at a point near k = (0.52, 0.01, 0.03) (8 valleys, with one spin) and at a point near k = (0.24, 0.23, 0.01) (4 valleys, with one spin, 0.07 eV higher). Here k is in the reciprocal axes of the conventional cell. Valleys with a barrier of under 15 meV between them count as one. Where the coupling parts the spins, a valley that is named for a point may lie beside it.", "If the real crystal has a gap, even HSE06 may leave it too narrow or closed, since the structure was relaxed without one, which can move the bonds that set it.", "The undoped values hang on the overlap, and the coefficient above all on the assumption that electrons and holes have the same relaxation time. At 300, 600 and 900 K the two sets disagree even in its sign, so the bands alone don't settle it.", "The highest power factor is sought among the dopings of 10¹⁷ to 10²¹ per cm³ that give the coefficient the carriers' own sign, and leave the Fermi level within 0.5 eV of the overlap. At 900 K it is still rising at one of those limits. At 300 and 600 K its coefficient is under 100 μV/K in size, so the carriers' own conduction of heat would leave a poor thermoelectric.", "The remaining notes are on the crystal's structure and ground state.", "The ground state's bands, in r²SCAN, touch or overlap only slightly, and that functional can close a real gap."]}, "run_times": {"this_property": ["r²SCAN+SOC single point with band energies, 4 runs (4 atoms, 800 k-points): from 8 s (bands at 65 k-points) to 17 s (bands at 262 k-points) on 16 vCPUs (AMD EPYC), summing to 51 s.", "BoltzTraP2, band interpolation and Boltzmann transport (4 atoms, 8 bands, 699 irreducible k-points): 57 s on 4 vCPUs (AMD EPYC).", "BoltzTraP2, band interpolation and search for valleys (4 atoms, 8 bands, 699 irreducible k-points): 50 s on 4 vCPUs (AMD EPYC).", "Together these used 21 vCPU-minutes."]}}